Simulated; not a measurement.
{"formula": "C12H9Cl2N5OZn2", "space_group": "C2/c", "property": "effective masses", "method": {"name": "r²SCAN+rVV10 without spin–orbit coupling or phonons, as the bare bands' conductivity masses, averaged over each edge's carriers at 300 K", "program": "The DFT code and BoltzTraP2 26.3.1"}, "notes": ["A carrier's mass is the harmonic mean over directions.", "The distance to the next band is the least at one k-point, among the states within 0.1 eV of the edge.", "A density-of-states mass gives the effective density of states at 300 K, and can lie under the conductivity mass where a band isn't parabolic.", "Values are capped at 50 mₑ. A heavier mass is only rough, and the interpolation's noise can make it far too light.", "Coordinates of k are in the reciprocal axes of the conventional cell.", "The remaining notes are on the crystal's structure and ground state.", "The gap in r²SCAN+rVV10 is typically 20 to 30% too narrow, by our tests."], "caution": "Some of these results are doubtful; see the notes after them.", "values": {"electron_mass_mₑ": 12, "electron_masses_by_direction_mₑ": {"along b": 6.5, "at 4° from a": 12, "at 4° from the normal to the ab plane": "over 50"}, "electron_density_of_states_mass_mₑ": 8.7, "effective_density_of_conduction_states_at_300_K_per_cm3": 6.4e+20, "conduction_bottom_at": "zone-boundary point k = (0.5, 0.5, 0)", "distance_to_the_next_conduction_band_eV": 0.0, "hole_mass_mₑ": 5.8, "hole_masses_by_direction_mₑ": {"along c": 2.1, "along b": 30, "normal to the bc plane": "over 50"}, "hole_density_of_states_mass_mₑ": 8.7, "effective_density_of_valence_states_at_300_K_per_cm3": 6.5e+20, "valence_top_at": "near k = (0.46, 0, 0.04)", "distance_to_the_next_valence_band_eV": 0.0}, "structure": {"cell": {"a": 12.065, "b": 7.774, "c": 15.527, "beta": 104.2}, "sites": [["Zn", "8f", 0.0526, 0.1615, 0.1641], ["C", "8f", 0.0128, 0.2067, 0.5304], ["C", "8f", 0.0259, 0.2328, 0.6903], ["C", "8f", 0.0621, 0.2845, 0.6112], ["C", "8f", 0.1246, 0.3645, 0.4581], ["C", "8f", 0.1443, 0.4118, 0.6134], ["C", "8f", 0.1756, 0.4515, 0.5356], ["O", "4e", 0, 0.2948, 0.25], ["N", "4e", 0, 0.6597, 0.25], ["N", "8f", 0.016, 0.0677, 0.711], ["N", "8f", 0.0436, 0.245, 0.4556], ["H", "4e", 0, 0.421, 0.25], ["H", "8f", 0.0567, 0.1156, 0.9756], ["H", "8f", 0.1466, 0.3923, 0.3959], ["H", "8f", 0.1832, 0.4766, 0.6754], ["H", "8f", 0.2376, 0.4486, 0.0341], ["Cl", "8f", 0.2288, 0.1545, 0.1461]], "relaxed_in": "r²SCAN+rVV10", "starting_structure": "a measured one from the Crystallography Open Database"}, "ground_state": {"method": "r²SCAN+rVV10", "program": "dft", "energy_above_hull_meV_per_atom": 196, "magnetic_order": "none"}, "notes_on_the_results": {"notes": ["Electrons, whose edge lies at the zone-boundary point k = (0.5, 0.5, 0): 6.53 mₑ along b, 11.5 at 4° from a and 51 at 4° from the normal to the ab plane, with a harmonic mean of 11.6. Their density-of-states mass, with all bands and valleys, is 8.67 mₑ. At the edge's own wavevector, the next band lies 0.13 eV higher. Among the states within 0.1 eV of the edge, that vertical distance falls to zero.", "Holes, whose edge lies at a point near k = (0.46, 0, 0.04): 2.13 mₑ along c, 30.3 along b and 63 normal to the bc plane, with a harmonic mean of 5.79. Their density-of-states mass, with all bands and valleys, is 8.72 mₑ. At the edge's own wavevector, the next band lies 0.20 eV lower. Among the states within 0.1 eV of the edge, that vertical distance falls to zero.", "HSE06 puts the valence top at zone-boundary point k = (1, 0, 0), so the holes' masses may differ from these."], "on_the_method": {"known_error": "We have no test on bands as narrow as its electrons' and holes', whose masses depend strongly on the functional, and whose real carriers often hop as small polarons."}}, "run_times": {"this_property": ["r²SCAN+rVV10 single point with band energies, 7 runs (62 atoms, 18 k-points): from 11 s (bands at 5 k-points) to 1.8 min (bands at 320 k-points) on 16 vCPUs (AMD EPYC), summing to 5.6 min.", "BoltzTraP2, band interpolation and Boltzmann transport (62 atoms, 14 bands, 479 irreducible k-points): 16 s on 4 vCPUs (AMD EPYC).", "Together these used 91 vCPU-minutes."]}}